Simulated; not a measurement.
{"formula": "BaSr2In6O12", "space_group": "P-6", "property": "Bader charges", "method": {"name": "r²SCAN, with Bader's analysis of the density", "program": "our DFT code", "known_error": "In our tests on over 100 crystals, our DFT code's and VASP's mean charges of an element differed by 0.01 e in the median, and by about 0.3 e at most, in perchlorates, where our DFT code's match a calculation with all the electrons."}, "notes": ["A Bader charge is not an oxidation state: in a salt it's usually smaller, and in an alloy it also counts how the atoms share the space.", "Our own script averages the atoms' charges, and gives any maximum of the density on a bond between two like atoms of a non-metal or metalloid to those atoms.", "The remaining notes are on the crystal's structure and ground state.", "The gap in r²SCAN is typically 20 to 30% too narrow, by our tests."], "values": {"mean_charges_e": {"Ba": 1.56, "Sr": 1.58, "In": 1.91, "O": -1.35}, "mean_basin_volumes_Å3": {"Ba": 22.6, "Sr": 15.2, "In": 12.0, "O": 13.5}}, "structure": {"cell": {"a": 9.996, "c": 3.313}, "sites": [["Ba", "1a", 0, 0, 0], ["Sr", "1c", "1/3", "2/3", 0], ["Sr", "1f", "2/3", "1/3", 0.5], ["In", "3j", 0.0016, 0.3506, 0], ["In", "3k", 0.3494, 0.3487, 0.5], ["O", "3j", 0.115, 0.8035, 0], ["O", "3j", 0.5223, 0.3969, 0], ["O", "3k", 0.1215, 0.52, 0.5], ["O", "3k", 0.2873, 0.104, 0.5]], "relaxed_in": "r²SCAN", "starting_structure": "a calculated one from the Materials Project"}, "ground_state": {"method": "r²SCAN", "program": "our DFT code", "energy_above_hull_meV_per_atom": 18, "magnetic_order": "none"}, "notes_on_the_results": {"notes": ["The remaining notes are on the crystal's structure and ground state.", "The crystal's relaxation began in space group P3 with 21 atoms in the primitive cell, and ended within 0.03 Å of the higher symmetry of space group P-6."]}, "run_times": {"this_property": ["Our DFT code, r²SCAN single point with Bader charges (21 atoms, 144 k-points): 14 s on 16 vCPUs (AMD EPYC)."]}}